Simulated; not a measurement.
{"material": "amorphous Hf₆₄Mg₂₆Al₁₀ oxide", "family": "amorphous high-κ oxides", "design": {"base": "Hf", "second": "Al", "second_percent": 10, "third": "Mg", "third_percent": 26, "fourth": null, "fourth_percent": 0, "nitrogen": 0}, "nominal_atomic_percent": {"Al": 3.72, "Hf": 23.79, "Mg": 9.67, "O": 62.83}, "method": "One cell of this glass, which learned potentials quenched from the melt and DFT then relaxed. One cell's values scatter about the glass's. Springs kept the hot anions from pairing. So fast a quench leaves more disorder than a real glass has, and the composition may really crystallise or unmix. VASP then calculated the cells in r²SCAN+rVV10 at one k-point, without spin. A cell counts as relaxed if no force is over 0.15 eV/Å. A learned potential proposes how the ions follow a strain or a field, and directions in which it slides are pinned. That can leave one cell's modulus a fifth too high. The moduli are Voigt's averages, an upper bound. Neighbours are counted within 1.32 times the cation's usual distance to its three nearest anions, and their means are over the cations. The mean bond length averages each kind of bond's median. The formation energy is from the elements' crystals and molecules, whose runs had their own cutoff and k-meshes, with no correction. The electrons' responses are plain r²SCAN's. The spectrum is of independent electrons on a finer mesh, with the empty bands raised by HSE06's shift. Tauc's line is fitted where α is 30,000 to 200,000 per cm, and no gap is given where it ends well below the cells' lowest transitions. The index is at 633 nm, from ε∞ in a finite field, with that spectrum's dispersion.", "check_against_measurements": {"summary": "Against measurements on dense films and bulk glasses of oxides and oxynitrides, this method's mean error, and its root-mean-square error in a change, were: density 1% low and 5% (45 cases); Young's modulus 18% low and 21% (29 cases); index 1% high and 3% (34 cases); dielectric constant κ 3% low and 37% (76 cases); Tauc gap 13% low and 23% (31 cases, and 1 with no value). Over amorphous materials of all sorts, they were 1% high and 2% for 50 bond lengths, and 1% high and 13% for 53 coordination numbers. No formation energy or thermal conductivity was compared.", "properties": {"density": {"bar": "met", "least_change_taken_as_resolved": "12%"}, "Young's modulus": {"bar": "missed, with an error in a change of 21% (23% among films), against a bar of 11% and 64% for predicting no change", "least_change_taken_as_resolved": "26%"}, "refractive index": {"bar": "missed, with an error in a change of 4.1% among films, against a bar of 3.5% and 19% for predicting no change", "least_change_taken_as_resolved": "7%"}, "dielectric constant κ": {"bar": "missed, with an error in a change of 37% (45% among films), against a bar of 15% and 90% for predicting no change", "least_change_taken_as_resolved": "57%"}, "Tauc gap": {"bar": "missed, with an error in a change of 23%, against a bar of 9% and 39% for predicting no change", "least_change_taken_as_resolved": "26%"}, "mean bond length": {"bar": "missed, with an error in a change of 2.7% among films, against a bar of 2% and 22% for predicting no change", "least_change_taken_as_resolved": "4%"}, "mean coordination number": {"bar": "missed, with an error in a change of 13% (15% among films), against a bar of 10% and 69% for predicting no change", "least_change_taken_as_resolved": "17%"}}}, "atoms_in_the_cell": {"Al": 2, "Hf": 25, "Mg": 10, "O": 63}, "density_g_per_cm3": 7.437, "youngs_modulus_gpa": 117.919, "mean_coordination": 5.514, "mean_bond_length_angstrom": 2.058, "formation_energy_ev_per_atom": -3.504, "bulk_modulus_gpa": 90.625, "shear_modulus_gpa": 45.949, "failures": [], "structure_from_the_learned_potential": {"cubic_cell_side_angstrom": 10.895, "positions_angstrom": {"Al": [[4.926, 10.489, 3.5], [0.175, 1.712, 7.91]], "Hf": [[5.575, 1.311, 9.547], [10.571, 8.198, 2.315], [3.339, 8.038, 3.092], [0.776, 2.676, 5.129], [8.988, 1.928, 10.663], [4.1, 5.604, 1.569], [8.025, 0.908, 3.36], [7.771, 8.877, 4.999], [5.517, 2.74, 4.613], [7.918, 0.669, 6.813], [9.696, 4.008, 2.601], [1.18, 4.874, 10.566], [3.163, 3.218, 7.467], [6.17, 5.857, 6.636], [0.593, 0.772, 2.593], [9.812, 7.241, 10.137], [10.726, 10.104, 5.436], [3.244, 2.197, 1.853], [7.261, 6.742, 2.208], [4.754, 8.989, 0.233], [6.34, 3.237, 1.169], [3.834, 6.348, 8.813], [3.336, 8.559, 6.431], [7.918, 9.708, 0.108], [1.444, 5.722, 4.612]], "Mg": [[6.384, 8.68, 8.347], [2.76, 10.895, 8.718], [3.115, 0.63, 5.622], [1.157, 1.651, 10.657], [9.393, 6.407, 4.91], [10.312, 10.221, 8.937], [1.889, 8.491, 0.294], [6.949, 6.36, 10.079], [0.528, 7.619, 7.264], [10.868, 4.608, 7.66]], "O": [[5.928, 4.504, 5.224], [2.444, 7.352, 7.922], [6.719, 2.363, 2.941], [5.033, 7.53, 7.133], [9.83, 1.987, 3.477], [6.628, 10.229, 3.786], [5.255, 7.456, 9.736], [3.763, 1.82, 8.881], [7.967, 0.433, 1.37], [8.421, 6.437, 0.592], [7.136, 9.73, 6.813], [3.13, 9.588, 10.139], [9.643, 8.409, 5.656], [3.681, 10.343, 7.137], [10.509, 1.32, 0.931], [6.64, 8.456, 1.046], [8.355, 5.346, 3.25], [1.624, 8.778, 2.326], [5.219, 6.826, 2.827], [5.987, 10.225, 9.908], [3.153, 5.555, 10.55], [7.989, 8.21, 9.497], [0.561, 7.05, 0.493], [1.33, 9.148, 6.287], [2.162, 4.071, 5.652], [10.387, 2.921, 6.701], [0.111, 6.025, 6.255], [2.79, 7.221, 4.953], [10.374, 2.594, 9.382], [8.474, 8.081, 3.143], [1.738, 1.783, 6.918], [2.589, 5.9, 2.837], [0.948, 0.518, 9.106], [8.769, 10.758, 5.009], [7.133, 5.678, 8.265], [3.533, 7.564, 1.024], [4.439, 4.864, 7.653], [9.751, 9.015, 0.563], [1.171, 0.616, 4.719], [10.536, 5.571, 9.326], [7.425, 6.967, 5.5], [2.225, 3.19, 0.401], [6.997, 2.572, 10.235], [2.113, 0.609, 1.308], [10.034, 0.311, 7.174], [10.892, 6.793, 3.629], [10.471, 10.007, 3.289], [8.4, 3.257, 1.234], [7.144, 1.714, 5.262], [1.658, 2.476, 3.141], [4.239, 1.201, 3.613], [1.767, 4.219, 8.594], [3.93, 9.488, 4.592], [10.839, 4.302, 4.255], [4.929, 1.821, 0.631], [6.06, 5.242, 0.771], [10.894, 4.464, 1.188], [4.553, 3.764, 2.428], [6.577, 1.516, 7.895], [4.234, 2.236, 6.033], [8.675, 0.195, 9.615], [4.371, 9.671, 2.091], [10.759, 8.415, 8.851]]}}, "structure_relaxed_by_dft": {"cubic_cell_side_angstrom": 10.88, "positions_angstrom": {"Al": [[4.919, 10.47, 3.495], [0.18, 1.711, 7.896]], "Hf": [[5.56, 1.309, 9.528], [10.53, 8.181, 2.309], [3.323, 8.036, 3.095], [0.781, 2.66, 5.117], [8.975, 1.937, 10.645], [4.096, 5.602, 1.572], [8.013, 0.902, 3.36], [7.764, 8.87, 5.006], [5.502, 2.734, 4.586], [7.909, 0.681, 6.807], [9.673, 4.001, 2.605], [1.17, 4.882, 10.555], [3.165, 3.217, 7.439], [6.163, 5.827, 6.639], [0.594, 0.757, 2.58], [9.789, 7.224, 10.11], [10.712, 10.097, 5.431], [3.24, 2.187, 1.841], [7.238, 6.742, 2.214], [4.75, 8.965, 0.233], [6.333, 3.233, 1.163], [3.817, 6.329, 8.796], [3.331, 8.543, 6.435], [7.902, 9.705, 0.099], [1.442, 5.706, 4.597]], "Mg": [[6.376, 8.662, 8.333], [2.756, 0.0, 8.707], [3.114, 0.607, 5.632], [1.152, 1.658, 10.639], [9.381, 6.411, 4.91], [10.302, 10.21, 8.927], [1.887, 8.478, 0.302], [6.938, 6.351, 10.07], [0.518, 7.624, 7.233], [10.851, 4.604, 7.646]], "O": [[5.926, 4.494, 5.206], [2.428, 7.338, 7.91], [6.715, 2.358, 2.927], [5.018, 7.495, 7.134], [9.816, 1.973, 3.467], [6.62, 10.21, 3.784], [5.239, 7.435, 9.729], [3.75, 1.822, 8.863], [7.952, 0.437, 1.359], [8.417, 6.44, 0.61], [7.132, 9.722, 6.814], [3.128, 9.565, 10.116], [9.642, 8.391, 5.654], [3.712, 10.322, 7.146], [10.489, 1.313, 0.925], [6.629, 8.445, 1.048], [8.345, 5.351, 3.257], [1.604, 8.774, 2.319], [5.2, 6.83, 2.836], [5.982, 10.212, 9.898], [3.147, 5.561, 10.542], [7.968, 8.19, 9.491], [0.568, 7.017, 0.475], [1.341, 9.168, 6.301], [2.174, 4.06, 5.634], [10.368, 2.917, 6.689], [0.115, 6.015, 6.241], [2.75, 7.235, 4.95], [10.386, 2.602, 9.375], [8.465, 8.079, 3.145], [1.733, 1.773, 6.908], [2.587, 5.883, 2.841], [0.948, 0.516, 9.091], [8.763, 10.745, 5.01], [7.147, 5.662, 8.261], [3.524, 7.553, 1.033], [4.448, 4.84, 7.652], [9.739, 9.003, 0.554], [1.18, 0.605, 4.704], [10.502, 5.548, 9.314], [7.402, 6.965, 5.499], [2.223, 3.197, 0.397], [6.985, 2.564, 10.221], [2.114, 0.601, 1.287], [10.027, 0.311, 7.164], [10.87, 6.771, 3.614], [10.447, 9.986, 3.29], [8.386, 3.254, 1.231], [7.127, 1.701, 5.242], [1.652, 2.459, 3.128], [4.24, 1.2, 3.582], [1.78, 4.239, 8.565], [3.925, 9.483, 4.599], [10.836, 4.281, 4.241], [4.919, 1.818, 0.617], [6.053, 5.247, 0.781], [10.869, 4.447, 1.187], [4.545, 3.753, 2.426], [6.572, 1.537, 7.884], [4.225, 2.218, 6.01], [8.662, 0.204, 9.585], [4.36, 9.654, 2.091], [10.734, 8.403, 8.827]]}}, "run_times": ["melt and quench on the learned potential PET-MAD-S 1.6 (with VASP's single points, to correct its pressure), 6 runs (100 to 102 atoms): 6,780 to 11,812 s each on 4 vCPUs (AMD EPYC).", "r²SCAN+rVV10 relaxation in VASP, 6 runs (100 to 102 atoms): 497 to 596 s each on 16 vCPUs (AMD EPYC).", "r²SCAN response to a field in VASP, 4 runs (100 to 102 atoms): 1,142 to 1,941 s each on 16 vCPUs (AMD EPYC).", "r²SCAN+rVV10 force constants in VASP, 4 runs (100 to 102 atoms): 482 to 960 s each on 16 vCPUs (AMD EPYC).", "r²SCAN+rVV10 elastic constants in VASP, 6 runs (100 to 102 atoms): 1,201 to 1,648 s each on 16 vCPUs (AMD EPYC).", "HSE06 levels in VASP, 4 runs (100 to 102 atoms): 208 to 283 s each on 16 vCPUs (AMD EPYC).", "r²SCAN optical spectrum in VASP, 4 runs (100 to 102 atoms): 559 to 1,010 s each on 16 vCPUs (AMD EPYC)."]}